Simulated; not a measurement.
{"formula": "YCo5P3", "space_group": "Pnma", "property": "magnetic moments under pressure", "method": {"name": "r²SCAN, from cells of slightly less and more volume with the shape and atoms relaxed, at 0 K", "program": "dft", "known_error": "In our tests of r²SCAN on three strongly magnetic metals, the net moment's fall with pressure was within 12% of the measured one in two of them, but three times too small in YFe₂, and in 29 crystals whose d ln m/d ln V was 1 or more, another meta-GGA found no magnetic order in half, and typically differed by a factor of two in the rest."}, "notes": ["The remaining notes are on the crystal's structure and ground state.", "r²SCAN can give a metal moments that are too large, or that the real one lacks, and can choose the wrong order."], "caution": "The crystal's structure or ground state is in some doubt; see the notes after the results.", "values": {"log_moment_slope_with_log_volume": 2.47, "hydrostatic_bulk_modulus_GPa": 197}, "structure": {"cell": {"a": 11.66, "b": 3.652, "c": 10.189}, "sites": [["Y", "4c", 0.202, 0.25, 0.0821], ["Co", "4c", 0.1756, 0.25, 0.7792], ["Co", "4c", 0.1974, 0.25, 0.3829], ["Co", "4c", 0.4328, 0.25, 0.9673], ["Co", "4c", 0.488, 0.25, 0.5935], ["Co", "4c", 0.4918, 0.25, 0.2124], ["P", "4c", 0.1127, 0.25, 0.5809], ["P", "4c", 0.3674, 0.25, 0.7717], ["P", "4c", 0.3919, 0.25, 0.3971]], "relaxed_in": "r²SCAN", "starting_structure": "a calculated one from the Materials Project"}, "ground_state": {"method": "r²SCAN", "program": "dft", "energy_above_hull_meV_per_atom": 0, "magnetic_order": "antiferromagnetic", "kind_of_order_is_decided_in_this_method": false}, "notes_on_the_results": {"notes": ["With 2% less and more volume (steps of 0.02 in ln V), and the shape and atoms relaxed, in the same magnetic order, the pressure changes by +4.12 and −3.74 GPa, which is a bulk modulus of 197 GPa. Each 1% of volume changes a by 0.33%, b by 0.37% and c by 0.30%.", "The integral of the spin density's size, which is 0.41 μB per atom, changes by −4.83% when squeezed and by +5.06% when stretched, so d ln m/d ln V is 2.47.", "The remaining notes are on the crystal's structure and ground state.", "The magnetic order is undecided, since the lowest states are too close to rank with confidence."]}, "run_times": {"this_property": ["r²SCAN relaxation in a fixed cell, 6 runs (36 atoms, 224 k-points, spin-polarised): from 2.3 min (2 steps) to 6.2 min (4 steps) on 16 vCPUs, summing to 22 min."]}}